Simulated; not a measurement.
{"material": "amorphous La₆₆Al₃₄ oxynitride with 16% N", "nominal_atomic_percent": {"Al": 14.23, "La": 27.63, "N": 9.3, "O": 48.84}, "how_its_cells_were_made": "The learned potential PET-MAD-S 1.6 cooled 6 melts of about 98 atoms (starting temperature 3600 to 4100 K) at 79 to 91 K/ps, with its pressure corrected to DFT's, to 45% of their starting temperature, and then to 300 K in a few ps. VASP, in r²SCAN+rVV10 without spin, then relaxed each glass's atoms and volume at 0 K. Springs kept the hot anions from pairing. So fast a quench leaves more disorder than a real glass has, and the composition may really crystallise or unmix.", "cell": "Number 5 of 6. One cell's values scatter about the glass's.", "atoms_in_the_cell": {"Al": 14, "La": 28, "N": 10, "O": 48}, "structure": {"method": "A learned potential's quench, last relaxed in r²SCAN+rVV10 by our DFT code.", "cubic_cell_side_angstrom": 11.618, "positions_angstrom": {"Al": [[10.49, 0.93, 0.43], [0.28, 11.17, 5.6], [6.9, 4.38, 2.7], [2.18, 2.96, 5.07], [10.65, 6.74, 9.8], [3.17, 6.26, 4.03], [8.17, 1.47, 2.86], [9.58, 11.02, 6.53], [3.91, 0.94, 0.04], [1.47, 10.57, 0.13], [10.45, 2.26, 5.45], [5.68, 5.12, 5.68], [0.58, 4.8, 4.49], [7.15, 10.69, 4.66]], "La": [[5.62, 10.86, 8.92], [6.71, 3.18, 11.1], [11.53, 3.73, 10.65], [1.62, 5.05, 7.49], [4.23, 2.67, 8.37], [2.25, 9.47, 3.15], [5.05, 2.12, 2.74], [4.34, 8.34, 6.14], [8.1, 6.96, 0.13], [10.12, 3.76, 2.34], [8.02, 8.42, 7.19], [7.08, 10.63, 0.78], [0.93, 0.94, 8.4], [7.1, 1.96, 5.9], [10.25, 10.32, 2.82], [4.19, 8.37, 0.61], [1.41, 1.46, 2.4], [7.07, 7.71, 3.58], [11.42, 7.79, 5.13], [8.78, 1.25, 8.83], [8.92, 5.08, 5.13], [0.49, 6.96, 1.18], [8.59, 4.79, 8.57], [10.2, 9.89, 10.23], [3.39, 0.07, 5.86], [1.98, 9.06, 8.64], [3.48, 4.75, 0.5], [5.12, 6.18, 8.96]], "N": [[7.82, 11.28, 6.31], [6.7, 0.64, 3.68], [0.33, 2.98, 4.54], [2.4, 4.77, 4.77], [10.79, 0.82, 6.56], [9.23, 2.28, 4.08], [11.3, 2.4, 1.05], [0.95, 11.23, 3.9], [6.5, 3.99, 4.46], [1.38, 10.63, 6.96]], "O": [[11.09, 5.36, 8.83], [2.36, 2.26, 6.68], [5.27, 9.96, 11.01], [11.58, 8.49, 2.96], [4.9, 6.44, 4.67], [1.59, 3.25, 9.09], [8.11, 5.67, 2.54], [8.01, 9.85, 3.3], [2.82, 11.39, 0.9], [6.49, 9.09, 5.33], [9.09, 3.26, 10.19], [9.03, 0.55, 1.48], [7.83, 11.27, 10.19], [11.44, 5.59, 5.93], [11.55, 11.14, 0.86], [1.22, 4.97, 0.44], [1.81, 8.94, 0.67], [9.31, 3.28, 6.67], [9.65, 10.11, 8.04], [11.3, 5.67, 3.25], [6.42, 8.18, 1.41], [3.07, 6.69, 2.28], [3.27, 2.35, 0.99], [7.1, 5.46, 10.29], [6.89, 2.62, 8.67], [7.69, 2.94, 1.91], [5.6, 1.07, 0.61], [10.29, 6.05, 11.44], [9.09, 9.1, 0.49], [7.15, 5.77, 6.63], [2.86, 6.97, 7.85], [3.94, 10.04, 7.67], [1.21, 10.77, 10.04], [4.66, 4.67, 7.07], [3.92, 6.76, 10.81], [5.55, 4.33, 1.6], [9.06, 7.37, 5.19], [5.16, 1.03, 6.99], [10.47, 10.03, 5.33], [3.93, 0.87, 9.9], [4.7, 4.03, 10.22], [2.29, 7.67, 4.77], [10.58, 0.84, 10.26], [0.14, 8.05, 9.96], [9.07, 7.34, 9.28], [3.16, 1.88, 4.06], [6.02, 8.26, 8.17], [4.02, 9.99, 4.44]]}}, "density": {"method": "The volume that VASP's r²SCAN+rVV10 gave after the learned potential's quench.", "known_error": "It was 4% from the measured density (root mean square) in 45 oxide glasses and dense films.", "g_per_cm3": 5.48}, "thermal_conductivity": {"method": "Calculated by the harmonic theory of Allen and Feldman, in r²SCAN+rVV10 without spin, by our plane-wave PAW DFT code. That relaxed the cell's atoms again at its volume, to 0.003 eV/Å, and found its force constants by perturbation theory, at 500 eV and Γ. They were interpolated to 4×4×4 wavevectors, with the long-ranged forces of the Born charges. A mode's diffusivity sums its couplings to the others by the heat flux, and we gave that sum's delta function a Gaussian's standard deviation of 0.94 meV, which is four spacings of the lower half of the modes. The modes have Bose–Einstein statistics, and the structure is frozen at every temperature. Anharmonicity, the long free paths of sound waves, any electrons' heat and a film's interfaces are left out.", "known_error": "It usually reads low, and it failed its check on films. For about 55 bulk oxide glasses at room temperature, it gave a median 0.8 of the measured value, and 0.65 to 1.1 for eight in ten. About a quarter of those were measured as diffusivities, which we multiplied by our own heat capacities. For 19 oxide and nitride films the median was 0.8 too, but that range was 0.5 to 1.6, and it predicted the changes between one laboratory's films no better than assuming none. In–Zn and In–Ga–Zn oxides read 0.45 to 0.75, and no oxide of Hf or Zr could be checked. Other temperatures are nearly unchecked, and the cold values can be much lower still, as Si₃N₄'s was at 100 K.", "at_300_k_w_per_m_k": 0.736, "along_x_y_and_z_at_300_k_w_per_m_k": [0.735, 0.778, 0.694], "by_temperature_w_per_m_k": {"100 K": 0.4, "150 K": 0.537, "200 K": 0.63, "250 K": 0.693, "300 K": 0.736, "400 K": 0.787, "500 K": 0.814, "600 K": 0.831}}, "dielectric_response": {"method": "Perturbation theory in r²SCAN+rVV10 by our DFT code, on a shifted 2×2×2 mesh, with the ions' part from the harmonic modes at Γ. One soft mode can dominate that part in a cell.", "known_error": "These weren't themselves checked against measurements. In 356 oxide cells both constants were a median 2% above those of a method in VASP, whose static constant erred by about 25% against measured oxides. That one was 1.6 to 1.8 times too high for five of nine films with much La or Zr, and only 0.4 to 0.6 of the four highest measured constants, those of Nb₂O₅, SrTa₂O₆, LaLuO₃ and a bismuth borate.", "electronic_dielectric_constant": 4.25, "static_dielectric_constant": 22.7, "mean_born_charges_e": {"Al": 2.48, "La": 4.01, "N": -2.73, "O": -2.5}}, "run_times": ["r²SCAN+rVV10 relaxation, perturbation theory with a field and Allen–Feldman sums in our DFT code (100 atoms): 634 s on 16 vCPUs (AMD EPYC)."]}